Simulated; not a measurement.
{"formula": "TaCoGa", "space_group": "P-6m2", "property": "relaxed structure and formation energy", "method": {"name": "r²SCAN", "program": "dft", "known_error": "On magnetic metals in our tests, it missed measured formation enthalpies by 0.08 eV per atom and volumes by 2% on average. Its competing phases and elements may have used any of our builds. Put on one zero, their energies agreed within 0.13 meV per atom in nine of ten, but about one magnetic run in fifty ended in another state."}, "notes": ["A learned potential took the relaxation's first steps, and DFT finished it. No distortion of lower symmetry was looked for, except any that an order of spins or orbitals brings, so the crystal may be unstable against one.", "The values with spin–orbit coupling rest on a further run, with no atom moved and the spins started along c. All the others leave it out.", "The hull is built from a list of measured and predicted phases of these elements, in the same method. Most of those were relaxed by a learned potential and then loosely by DFT, which in a few left the potential's cell as it was.", "In our tests the cohesive energies of 22 transition metals missed by 0.4 eV per atom on average, and a compound carries its elements' errors in proportion.", "The states at the Fermi level are averaged over about 0.1 eV.", "The formation energy is relative to bcc Ta, ferromagnetic fcc Co (lower in r²SCAN than its usual form) and α-Ga.", "r²SCAN puts the magnetic metals Cr, Fe and Co too low in energy beside many of their compounds, so one that has been made can seem unstable, most of all where that element is among its competing phases. In our tests, the formation energies of CoSb, Co₂P, Zr₂Co, HfCo₂, FeGe, FeSi and Cr₃Si lay about 0.1 to 0.2 eV per atom above measured ones, but those of Pt's alloys with Cr or Fe (CrPt₃, FePt, FePt₃ and Fe₃Pt) lay about as far below.", "r²SCAN can give a metal moments that are too large, or that the real one lacks, and can choose the wrong order."], "caution": "Some of these results are doubtful; see the notes after them.", "values": {"formation_energy_eV_per_atom": -0.2, "energy_above_hull_meV_per_atom": 154, "cohesive_energy_eV_per_atom": 5.37, "band_gap_eV": 0.0, "states_at_fermi_level_per_eV_per_atom": 0.54, "unenhanced_sommerfeld_coefficient_mJ_per_K2_per_mol_of_atoms": 1.27, "density_g_per_cm3": 12.22, "volume_Å3_per_atom": 14.02, "magnetic_order": "antiferromagnetic", "kind_of_order_is_decided_in_this_method": true, "net_moment_μB_per_formula_unit": 0.0, "formation_energy_with_spin_orbit_eV_per_atom": -0.2, "band_gap_with_spin_orbit_eV": 0.0, "states_at_fermi_level_with_spin_orbit_per_eV_per_atom": 0.55, "dimensions_of_bonding": 3, "is_polar": false, "nearest_neighbours_Å": {"Co–Ga": 2.4, "Ta–Co": 2.78}, "neighbours": {"Ta": "6 Co at 2.78 Å, 6 Ga at 2.78 Å and 2 Ta at 2.82 Å", "Co": "3 Ga at 2.40 Å, 6 Ta at 2.78 Å and 2 Co at 2.82 Å", "Ga": "3 Co at 2.40 Å, 6 Ta at 2.78 Å and 2 Ga at 2.82 Å"}, "lowest_mixture_of_other_formulas": [{"formula": "Co2TaGa", "space_group": "Fm-3m", "share_of_atoms": 0.593, "formation_energy_eV_per_atom": -0.37, "structure_is_from": "the Materials Project"}, {"formula": "Ta2CoGa3", "space_group": "P6_3/mmc", "share_of_atoms": 0.222, "formation_energy_eV_per_atom": -0.306, "structure_is_from": "Alexandria"}, {"formula": "Ta3Ga2", "space_group": "P4/mbm", "share_of_atoms": 0.185, "formation_energy_eV_per_atom": -0.364, "structure_is_from": "the Materials Project"}], "energy_above_that_mixture_meV_per_atom": 154}, "structure": {"cell": {"a": 4.15, "c": 2.819}, "sites": [["Ta", "1a", 0, 0, 0], ["Co", "1d", "1/3", "2/3", 0.5], ["Ga", "1f", "2/3", "1/3", 0.5]], "relaxed_in": "r²SCAN", "before_relaxation": {"source": "a calculated one from the Alexandria database", "space_group": "P-6m2", "cell": {"a": 4.196, "c": 2.797}, "sites": [["Ta", "1a", 0, 0, 0], ["Co", "1d", "1/3", "2/3", 0.5], ["Ga", "1f", "2/3", "1/3", 0.5]]}}, "notes_on_the_results": {"notes": ["Another structure of this formula, one from Alexandria in space group P-62m, lies 100 meV per atom below the crystal. That structure has a formation energy of −0.300 eV per atom and 14.0 Å³ per atom, and is listed with 9 atoms in its primitive cell. On its own mesh of k-points, that structure's gap is zero in r²SCAN."]}, "run_times": {"relaxation_and_ground_state": ["The learned potential PET-OMat, first guess at the structure, which DFT may not use (3 atoms): 7 s on 4 vCPUs (AMD EPYC).", "r²SCAN single point, 11 runs: from 6 s (3 atoms, 1,053 k-points, light settings) to 40 s (6 atoms, 650 k-points, spin-polarised, light settings) on 4 vCPUs (Intel Xeon), summing to 2.8 min.", "r²SCAN single point, 2 runs (spin-polarised): 15 s (6 atoms, 3,072 k-points) and 47 s (12 atoms, 504 k-points, light settings) on 16 vCPUs.", "r²SCAN relaxation, 2 runs (3 atoms, 1,053 k-points): 13 s (6 steps) and 14 s (5 steps) on 4 vCPUs (Intel Xeon).", "r²SCAN relaxation, 2 runs: 6 s (3 atoms, 6,144 k-points, 5 steps) and 9 s (6 atoms, 576 k-points, spin-polarised, 6 steps) on 16 vCPUs (AMD EPYC).", "r²SCAN single point with band energies (6 atoms, 3,072 k-points, bands at 424 k-points, spin-polarised): 25 s on 16 vCPUs (AMD EPYC).", "r²SCAN single point with density of states (6 atoms, 256 k-points, 2,048-point k-mesh for the density of states, spin-polarised): 9 s on 16 vCPUs (AMD EPYC).", "r²SCAN+SOC single point with density of states (6 atoms, 256 k-points, 2,048-point k-mesh for the density of states): 36 s on 16 vCPUs (Intel Xeon).", "Together these used 53 vCPU-minutes."]}}